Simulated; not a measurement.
{"formula": "SrVF7", "space_group": "P2_1/m", "property": "large polarons", "method": {"name": "r²SCAN, by Fröhlich's model and Feynman's solution of it, from the band masses, the Born charges and the vibrations at Γ", "program": "dft", "known_error": "In our tests on six simple semiconductors and halides, the electrons' coupling lay within 20% of the value that follows from measurements in five (listed by Devreese, arXiv:cond-mat/0004497) and was half of it in CuCl (whose measured phonon we took from memory), and holes, edges of d or f bands and compounds of Pb, Bi or Po weren't tested."}, "notes": ["Masses are in electron masses, at the polar phonons' energy from each band edge, and α is the Fröhlich coupling. The model leaves out short-range forces, which can trap a carrier whatever its α.", "Here k is in the reciprocal vectors of the cell that is given.", "The remaining notes are on the crystal's structure and ground state.", "The gap of a halide in r²SCAN is typically 25 to 35% too narrow, by our tests."], "caution": "Some of these results are doubtful; see the notes after them.", "values": {"electron_frohlich_coupling": null, "electron_polaron_binding_meV": null, "electron_polaron_mass_m_e": null, "hole_frohlich_coupling": 11.3, "hole_polaron_binding_meV": null, "hole_polaron_mass_m_e": null, "mean_longitudinal_polar_phonon_meV": 40}, "structure": {"cell": {"a": 4.751, "b": 7.094, "c": 6.562, "beta": 94.73}, "sites": [["Sr", "2e", 0.0328, 0.25, 0.3232], ["V", "2e", 0.458, 0.25, 0.7851], ["F", "2e", 0.1748, 0.25, 0.9499], ["F", "2e", 0.5633, 0.25, 0.51], ["F", "2e", 0.6407, 0.25, 0.0483], ["F", "4f", 0.1886, 0.0777, 0.6483], ["F", "4f", 0.3367, 0.5409, 0.2143]], "relaxed_in": "r²SCAN", "starting_structure": "a guess, made by putting other elements into another crystal's structure, and relaxing or resizing it with learned potentials"}, "ground_state": {"method": "r²SCAN", "program": "dft", "energy_above_hull_meV_per_atom": 60, "magnetic_order": "none"}, "notes_on_the_results": {"notes": ["ε∞ is 2.80 and ε₀ is 10.7, and 1/ε∞ − 1/ε₀, as a mean over directions, is 0.264. The longitudinal polar modes that screen most lie between 16 and 90 meV. One mean stands for them only roughly.", "Electrons, at the zone-boundary point k = (0, 0, 0.5): the conductivity mass is 13, and α uses ⟨√m⟩² = 15. Summed over the polar modes, α is 20.27, and with a mean phonon of 40 meV the length √(ħ/2mω) is 2.5 Å. The polaron is bound by 1860 meV, and its mass is 62000. With the band's anisotropy, the coupling is taken to add to the polaron's mass as α = 22.58 would in a round band. By direction and band, the masses run from about 6.4 to 25 or more, so one mass stands for them only roughly. The polaron's binding and mass are unsure, since so strongly coupled a carrier may well trap itself and hop, which a large polaron's model doesn't describe. None of these numbers for the electrons counts as a value, since in r²SCAN another valley at a point near k = (0.5, 0.43, −0.5), or a flat stretch of the band, lies within 0.05 eV of their edge, and the model leaves that out.", "Holes, at Γ: the conductivity mass is 4.6, and α uses ⟨√m⟩² = 4.9. Summed over the polar modes, α is 11.26, and with a mean phonon of 41 meV the length √(ħ/2mω) is 4.4 Å. The polaron is bound by 663 meV, and its mass is 1600. With the band's anisotropy, the coupling is taken to add to the polaron's mass as α = 12.61 would in a round band. By direction and band, the masses run from about 2.7 to 8.3 or more, so one mass stands for them only roughly. The polaron's binding and mass count as no value, since so strongly coupled a carrier may well trap itself and hop, which a large polaron's model doesn't describe."]}, "run_times": {"this_property": ["r²SCAN DFPT Γ-point phonons, permittivity and Born charges with their ground state (18 atoms, 72 k-points, further k-points of its own for the field's response): 57 s on 16 vCPUs (Intel Xeon).", "r²SCAN single point with band energies, 2 runs (18 atoms, 40 k-points, bands at 105 k-points): 10 to 13 s each on 16 vCPUs (Intel Xeon).", "r²SCAN single point with band energies, 3 runs (18 atoms, 40 k-points): from 17 s to 23 s (both of those: bands at 29 k-points) on 4 vCPUs (Intel Xeon), summing to 58 s.", "Together these used 25 vCPU-minutes."]}}